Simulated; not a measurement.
{"property": "binding of a point defect to a dislocation", "host": "SiC", "host_structure": "4H", "dislocation": "basal 90° Shockley partial", "burgers_vector": "1/3⟨1-100⟩, 1.78 Å long", "line": "⟨11-20⟩", "glide_plane": "(0001)", "core": "Si core", "form": "glide set, with the single-period reconstruction, which in r²SCAN lies 0.08 eV/Å above the lowest form found", "defect": "Sn in place of Si", "series": ["Substitutes for Si, and its vacancy, at the basal 90° Shockley partial (Si core; single period) in 4H-SiC, by defect", "Sn in place of Si at the dislocations of 4H-SiC, by dislocation"], "definition": "The defect's energy in the perfect crystal less that at its best place found at the core, each over the same cell without it, so that a positive value means attraction. The defect is defined by the atoms added and removed, and may take any shape. The main value has the Fermi level at the middle of each method's own gap, and on each side the charge that HSE06 makes stable there, among those found. The cores' own bands keep their filling.", "cell": "A periodic cell of 896 atoms, 12.3 Å long along the line, has two straight dislocations of opposite sign, joined by a ribbon of single Shockley stacking fault. Each lies 19 Å from the nearest other, and the cell was strained to cancel its mean stress, except along the line. The two cores are chemically unlike. One dislocation takes the defect.", "method": "Plane-wave PAW DFT in our DFT code, at 0 K, with no vibrations or spin–orbit coupling. Every run has a cutoff of 330 eV (the middle of its fade, and below the program's default for many elements) and Gaussian smearing of 0.01 eV. r²SCAN relaxed the structures, at its own lattice. The values in HSE06 and a dielectric-dependent r²SCAN hybrid (15.1% exact exchange, which is 1/ε∞ in r²SCAN) are single points on those. Each supercell's energy follows our DFT code's search for lower electronic states, magnetic ones included. The reference is a perfect supercell of 896 atoms with the same length along the line. Forces are under 0.02 eV/Å, at the k-point (¼, ¼, ¼). Charged cells have Kumagai and Oba's correction, with r²SCAN's static permittivity (a mean of 10.0), and the two cells are aligned by the potential at the atoms farthest from the cores. A charge counts only where our own test finds its carriers bound to the defect, and not spread through the cell or along a core. A carrier that only a hybrid's own relaxation would trap is missed.", "search": "At the core the learned potential PET-MAD made 57 relaxations, from unlike sites and from random leaps. At each charge of the main search another learned potential relaxed 34 starts. DFT relaxed 19 structures: the lowest of those and some sites picked for their strain or bonding, and at other charges its own lowest and some with a bond opened. The perfect crystal was searched likewise, with 6 in DFT.", "known_errors": "This kind of calculation missed its small check against measurements. In Si, r²SCAN binds neutral O 44% and neutral B 90% more strongly than measured, and neutral Au 53% more weakly, though measurements average over sites. A weaker check of sites, mostly against images of nitride alloys, passed with 9 of 10: in eight cases in GaN, AlN and diamond (four from one experiment) r²SCAN puts the solute on the observed side of the core, as its size alone would, and in GaN it picks the dislocation that gathers more Al, but not the one that gathers more Mg. Binding energies in other hosts, and the charge levels, are unchecked. In 15 repeats, a cell with 1.8 times the atoms changed r²SCAN's binding by 0.025 eV (3%) on average, and by up to 0.08 eV (20%) for a charged dopant in GaAs. In 5, a longer line changed it by 0.016 eV (1%) on average. In 29 random cases, two searches from different seeds, one twice as wide and neither with exchanges of atoms, gave main values within 0.05 eV in 25. For a vacancy and an interstitial in SiC they differed by 0.6 and 0.7 eV (19 and 66%). In 6 cases the energy at some charge differed by over 0.1 eV, so the other charges and the levels are less sure. On 67 bindings in 14 semiconductors, r²SCAN in VASP differed by 0.024 eV (2%) on average, and at most by 0.18 eV (43%), for Cu in InP. That leaves out five in which VASP ended in another spin state, and those in which it gave no value. In 58 tests of r²SCAN, PBEsol and RPBE on small cells, these settings gave forces within 0.5% of those at 600 eV with the default cores.", "charge": {"at_the_core": 0, "in_the_perfect_crystal": 0}, "binding_energy_eV": {"r²SCAN": 0.81, "HSE06": 0.79, "dielectric-dependent r²SCAN hybrid": 0.83}, "agreement": "All find attraction. They span 0.04 eV, or 5% of their mean size.", "by_charge": {"+2": {"r²SCAN at the core": "4 C at 2.11–2.17 Å, 0.0 μB, but not stable while the clean core is neutral, so the core itself may hold these carriers", "r²SCAN in the perfect crystal": "leaves holes in a band"}, "+1": {"r²SCAN at the core": "4 C at 2.11–2.17 Å, 1.0 μB, but not stable while the clean core is neutral, so the core itself may hold these carriers", "r²SCAN in the perfect crystal": "not calculated"}, "0": {"r²SCAN at the core": "4 C at 2.11–2.17 Å, 0.0 μB", "r²SCAN in the perfect crystal": "4 C at 2.09 Å, 0.0 μB", "binding_eV": {"r²SCAN": 0.81, "HSE06": 0.79}}, "−2": {"r²SCAN at the core": "leaves electrons in a band", "r²SCAN in the perfect crystal": "leaves electrons in a band"}}, "charge_levels": {"about": "Transitions between the charges that count, in eV above the perfect crystal's valence edge, so with no shallow, hydrogen-like ones. HSE06 has only the charges that r²SCAN makes stable in or near its gap, at the core or in the crystal. The core's are given only within the window in which the clean core stays neutral, as judged by the clean array's bands and by opening a bond to trap two carriers.", "r²SCAN": {"crystal's_gap": 2.61, "in_the_perfect_crystal": "none found", "window": [0.51, 2.07], "at_the_core": "none found", "binding_eV_with_the_Fermi_level_at_the_window's_ends": [0.81, 0.81]}, "HSE06": {"crystal's_gap": 3.14, "in_the_perfect_crystal": "none found", "window": [0.76, 2.61], "at_the_core": "none found", "binding_eV_with_the_Fermi_level_at_the_window's_ends": [0.79, 0.79]}}, "by_place": {"about": "r²SCAN's binding at each unlike place that it relaxed, with the charge 0 there and in the perfect crystal. The crystal has hexagonal and cubic sites, and the reference is the lower, so a place of the other sort includes their difference.", "columns": ["x from the core's middle (Å)", "y", "the clean site's volume (% over the crystal's)", "nearest atoms", "binding (eV)"], "rows": [[-1.5, -1.9, 6.2, "4 C at 2.11–2.17 Å", 0.81], [1.4, -1.8, 6.4, "4 C at 2.12–2.15 Å", 0.8], [-1.1, 0.7, 13.2, "3 C + 1 Si at 2.08–2.50 Å", 0.3], [1.0, 0.7, 10.5, "3 C + 1 Si at 2.09–2.50 Å", 0.29], [-6.7, 10.6, 0.3, "4 C at 2.08–2.09 Å", -0.13, "between the dislocations"], [-2.2, 3.2, -5.6, "4 C at 2.06–2.07 Å", -0.71]]}, "structures_in_r²SCAN": {"about": "Of the main states. Atoms are given in Å from the guest, with z along the line, and at the core y normal to (0001). The crystal's nearest neighbours are 1.89 Å apart. A Löwdin charge depends on its basis, and suits only a comparison of the two places.", "clean_core": {"period_ang": 3.08, "in_6.16_ang_of_line": {"rings_of_3_4_5_or_7_atoms": {"5": 2, "7": 6}, "atoms_without_their_four_usual_neighbours": {"Si bonded to 3 C and 1 Si": 4}}, "shortest_and_longest_bonds_ang": {"Si–C": [1.84, 2.02], "Si–Si": [2.39, 2.39]}, "least_and_greatest_bond_angle_deg": [95, 134]}, "at_the_core": {"ang_from_the_core's_middle": 2.4, "side": "away from the extra half-plane (stretched)", "clean_site's_Voronoi_volume_percent_over_the_crystal's": 6.2, "clean_site's_neighbours": {"C": 4}, "electron's_potential_energy_at_the_clean_site_over_the_far_atoms'_eV": -0.28, "nearest_atoms": "4 C at 2.11–2.17 Å", "ang_off_its_site": 0.09, "host_atoms_that_moved_over_0.3_bonds": 0, "Lowdin_charge_e": 1.09, "moment_added_to_the_cell_muB": 0.0, "atoms": ["Sn 0.00 0.00 0.00", "C -1.06 -0.72 1.68", "C -1.05 -0.73 -1.68", "C -0.51 2.05 0.20", "C 2.08 -0.61 -0.15", "Si 0.30 2.67 -1.33", "Si -0.11 -0.01 -3.11", "Si -0.11 0.00 3.12", "Si -0.89 -2.59 1.53", "C 0.07 -3.16 -0.05", "Si -0.89 -2.60 -1.60", "Si 1.92 -2.54 -0.10", "Si 0.30 2.68 1.78", "Si -2.86 -0.09 -1.56", "Si -2.86 -0.09 1.57", "Si 2.97 0.01 1.38", "Si -2.31 2.48 0.08"]}, "in_the_perfect_crystal": {"nearest_atoms": "4 C at 2.09 Å", "ang_off_its_site": 0.0, "host_atoms_that_moved_over_0.3_bonds": 0, "Lowdin_charge_e": 1.09, "moment_added_to_the_cell_muB": 0.0, "relaxation_volume_from_the_cell's_pressure_ang3": 9.6, "atoms": ["Sn 0.00 0.00 0.00", "C -0.99 -0.70 -1.70", "C -0.99 -0.70 1.70", "C 1.97 -0.70 0.00", "C 0.00 2.09 0.00", "Si -0.02 -0.01 -3.12", "Si -0.02 -0.01 3.12", "Si 2.71 -0.01 -1.55", "Si 2.71 -0.01 1.55", "Si -2.70 -0.01 -1.57", "Si -2.70 -0.01 1.57", "Si 1.80 2.56 0.00", "Si -0.90 2.57 -1.56", "Si -0.90 2.57 1.56", "Si 1.81 -2.56 0.00", "Si -0.91 -2.56 1.57", "Si -0.91 -2.56 -1.57"]}}, "run_times": ["r²SCAN relaxation of the host alone in the dipole's cell, with a search for lower electronic states, in our DFT code (896 atoms): 529 s on 32 vCPUs (AMD EPYC).", "a search of a defect's sites and shapes, with the learned potential PET-MAD, 2 runs (896 atoms): 229 to 276 s each on 16 vCPUs (AMD EPYC).", "r²SCAN relaxation of the defect in the dipole's cell, with a search for lower electronic states, in our DFT code, 19 runs (896 atoms): 33 to 100 s each on one H100.", "relaxations with a learned potential, and not DFT, 7 runs (896 atoms): 6 to 12 s each on one shared H100.", "HSE06 single point of the defect in the dipole's cell, with a search for lower electronic states, in our DFT code, 3 runs (896 atoms): 61 to 71 s each on one H100.", "HSE06 single point of the host alone in the dipole's cell, with a search for lower electronic states, in our DFT code (896 atoms): 61 s on one H200.", "r²SCAN relaxation of carriers that the clean core traps, in the dipole's cell, with a search for lower electronic states, in our DFT code, 2 runs (896 atoms): 951 to 1,239 s each on 32 vCPUs (AMD EPYC).", "HSE06 single point of carriers that the clean core traps, in the dipole's cell, with a search for lower electronic states, in our DFT code (896 atoms): 58 s on one H100.", "dielectric-dependent r²SCAN hybrid single point of the defect in the dipole's cell, with a search for lower electronic states, in our DFT code (896 atoms): 86 s on one H100.", "dielectric-dependent r²SCAN hybrid single point of the host alone in the dipole's cell, with a search for lower electronic states, in our DFT code (896 atoms): 83 s on one H100.", "r²SCAN relaxation of the host alone in the perfect supercell, with a search for lower electronic states, in our DFT code (896 atoms): 455 s on 32 vCPUs (AMD EPYC).", "r²SCAN relaxation of the defect in the perfect supercell, with a search for lower electronic states, in our DFT code, 6 runs (896 atoms): 32 to 41 s each on one H100.", "HSE06 single point of the defect in the perfect supercell, with a search for lower electronic states, in our DFT code (896 atoms): 72 s on one H100.", "HSE06 single point of the host alone in the perfect supercell, with a search for lower electronic states, in our DFT code (896 atoms): 61 s on one H200.", "dielectric-dependent r²SCAN hybrid single point of the defect in the perfect supercell, with a search for lower electronic states, in our DFT code (896 atoms): 118 s on one H100.", "dielectric-dependent r²SCAN hybrid single point of the host alone in the perfect supercell, with a search for lower electronic states, in our DFT code (896 atoms): 88 s on one H100."]}